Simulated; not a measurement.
{"formula": "Ag6Mo10O33", "space_group": "P-1", "property": "the electronic and static permittivities, Born charges and optical vibrations at Γ", "method": {"name": "the dielectric response, starting from the crystal as relaxed in PBE+D3", "program": "our DFT code", "run_in": "PBE+D3", "as_run": ["Our DFT code calculated the response to a field and the vibrations at Γ by perturbation theory in PBE+D3, for the relaxed crystal."], "by_quantity": ["birefringence: PBE+D3, of the electrons alone, at long wavelengths; in size", "refractive index: PBE+D3, of the electrons alone, at long wavelengths"], "in_general": "Perturbation theory gives the electronic permittivity and, except in most magnets, the Born charges. Where it can't take the ground state's functional, another stands in. Harmonic vibrations give the ions' part. Against measurements, r²SCAN's electronic permittivity was typically 5% off (HSE06's 2%), at worst 31% high or 66% low, and the top frequency 3%. Across 120 crystals, r²SCAN's static permittivity was typically 4% off below 20, and 21% above. Our DFT code gives the electrons' response and force constants. A repeat uses VASP. Our own scripts take slopes where runs give only forces or Berry phases, impose symmetry and sum rules, find the modes, and apply Gonze and Lee's formulas."}, "notes": ["Our DFT code calculated the response to a field and the vibrations at Γ by perturbation theory in PBE+D3, for the relaxed crystal."], "caution": "Some of these results are doubtful; see the notes after them.", "structure": {"cell": {"a": 7.554, "b": 8.278, "c": 11.307, "alpha": 81.4, "beta": 78.34, "gamma": 74.11}, "sites": [["Ag", "2i", 0.1809, 0.4718, 0.2128], ["Ag", "2i", 0.3429, 0.0149, 0.2509], ["Ag", "2i", 0.4227, 0.4984, 0.7668], ["Mo", "2i", 0.0684, 0.7639, 0.5139], ["Mo", "2i", 0.1424, 0.2047, 0.9696], ["Mo", "2i", 0.1844, 0.0022, 0.6829], ["Mo", "2i", 0.2951, 0.8012, 0.9945], ["Mo", "2i", 0.4357, 0.228, 0.4891], ["O", "1a", 0, 0, 0], ["O", "2i", 0.0293, 0.0049, 0.3773], ["O", "2i", 0.0436, 0.6252, 0.6426], ["O", "2i", 0.1034, 0.1719, 0.7691], ["O", "2i", 0.1138, 0.6693, 0.0309], ["O", "2i", 0.1693, 0.2087, 0.1185], ["O", "2i", 0.1693, 0.6425, 0.3967], ["O", "2i", 0.1892, 0.178, 0.5112], ["O", "2i", 0.2197, 0.8278, 0.7904], ["O", "2i", 0.244, 0.3604, 0.889], ["O", "2i", 0.2936, 0.8256, 0.5331], ["O", "2i", 0.3333, 0.7998, 0.1412], ["O", "2i", 0.345, 0.0119, 0.9265], ["O", "2i", 0.3933, 0.3794, 0.5854], ["O", "2i", 0.4079, 0.3368, 0.3454], ["O", "2i", 0.4465, 0.0141, 0.6212], ["O", "2i", 0.49, 0.6605, 0.9275]], "relaxed_in": "PBE+D3", "starting_structure": "a calculated one from the Materials Project"}, "values": {"electronic_permittivity": 5.42, "static_permittivity": null, "refractive_index": 2.327, "birefringence": 0.222, "lowest_optical_vibration_at_Γ_in_cm⁻¹": 6, "highest_vibration_at_Γ_without_the_longitudinal_shift_in_cm⁻¹": 952, "highest_vibration_at_Γ_with_the_longitudinal_shift_in_cm⁻¹": 965}, "notes_on_the_results": {"notes": ["Electronic permittivity ε∞, with the ions held: principal values of 4.80, 5.62 and 5.82, with a mean of 5.42. Well below the gap and above the vibrations, the mean gives a refractive index of 2.327, and the birefringence is 0.222.", "Born charges in e, as means over directions, with their range over an element's sites: Ag +1.28 to +1.54, Mo +4.72 to +5.62, O −2.85 to −1.25.", "The static permittivity is too unsure to count as a result. A polar vibration, at 6 cm⁻¹, is too near zero to tell whether the crystal would distort, since for such a vibration a real frequency under 20 cm⁻¹ can't be told from an imaginary one. As calculated, the static permittivity would be principal values of 13.6, 20.0 and 454, with a mean of 163. The polar vibrations' mean frequency, weighted by what each adds and taken over inverse squares, is only roughly 6 cm⁻¹.", "Optical vibrations at Γ, without the longitudinal shift, run from 6 to 952 cm⁻¹, and number 144. The lowest one's kinetic energy is 54% Ag, 26% O and 20% Mo, and the highest one's 88% O and 12% Mo. With the field that a long polar wave brings, the highest frequency in any direction is 965 cm⁻¹."], "on_the_method": {"caveats": ["The static permittivity is too unsure to count as a result. A polar vibration, at 6 cm⁻¹, is too near zero to tell whether the crystal would distort, since for such a vibration a real frequency under 20 cm⁻¹ can't be told from an imaginary one."]}}, "run_times": {"this_calculation": ["Our DFT code, PBE+D3 DFPT Γ-point phonons, permittivity and Born charges with their ground state (49 atoms, 32 k-points, 32-point k-mesh for the field's response in a reduced basis): 3.2 h on 16 vCPUs (AMD EPYC)."]}}